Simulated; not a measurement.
{"formula": "Na3As", "space_group": "Fm-3m", "property": "relaxed structure and formation energy", "method": {"name": "r²SCAN", "program": "dft", "known_error": "On compounds other than oxides and halides in our tests, it missed measured formation enthalpies by 0.06 eV per atom and volumes by 1.6% on average. Its competing phases and elements may have used any of our builds. Put on one zero, their energies agreed within 0.13 meV per atom in nine of ten, but about one magnetic run in fifty ended in another state."}, "notes": ["A learned potential took the relaxation's first steps, and DFT finished it. No distortion of lower symmetry was looked for, except any that an order of spins or orbitals brings, so the crystal may be unstable against one.", "The hull is built from a list of measured and predicted phases of these elements, in the same method. Most of those were relaxed by a learned potential and then loosely by DFT, which in a few left the potential's cell as it was.", "A label such as Na1 counts that element's sites, in the structure's order.", "The formation energy is relative to bcc Na and black As (not its usual form).", "A real form can lie above another if it is made at high pressure or temperature. DFT can also misrank two forms, as r²SCAN puts rutile above anatase, and hcp Co above bcc."], "structure": {"cell": {"a": 7.075}, "sites": [["Na", "4a", 0, 0, 0], ["Na", "8c", 0.25, 0.25, 0.25], ["As", "4b", 0.5, 0.5, 0.5]], "relaxed_in": "r²SCAN", "before_relaxation": {"source": "a calculated one from the Materials Project", "space_group": "Fm-3m", "cell": {"a": 7.075}, "sites": [["Na", "4a", 0, 0, 0], ["Na", "8c", 0.25, 0.25, 0.25], ["As", "4b", 0.5, 0.5, 0.5]]}}, "values": {"formation_energy_eV_per_atom": -0.509, "energy_above_hull_meV_per_atom": 43, "cohesive_energy_eV_per_atom": 2.03, "band_gap_eV": 0.87, "gap_is_direct": true, "least_direct_gap_eV": 0.87, "density_g_per_cm3": 2.7, "volume_Å3_per_atom": 22.13, "magnetic_order": "none", "dimensions_of_bonding": 3, "is_polar": false, "nearest_neighbours_Å": {"Na–As": 3.06, "Na–Na": 3.06}, "neighbours": {"Na1": "8 Na at 3.06 Å and 6 As at 3.54 Å", "Na2": "4 As at 3.06 Å and 4 Na at 3.06 Å [NaAs₄ tetrahedron]", "As": "14 Na (8 at 3.06 and 6 at 3.54 Å)"}, "lowest_mixture_of_other_formulas": [{"formula": "Na3As2", "space_group": "Immm", "share_of_atoms": 0.625, "formation_energy_eV_per_atom": -0.494, "structure_is_from": "Alexandria"}, {"formula": "Na", "share_of_atoms": 0.375}], "energy_above_that_mixture_meV_per_atom": -200}, "measured": ["Measured on Na3As (P63/mmc): density 2.36 g/cm³.", "Measured on Na3As (hexagonal, P63/mmc): density 2.328 g/cm³.", "Measured on Na3As (P63/mmc): formation enthalpy -217.7 kJ/mol.", "Measured on Na3As (P63/mmc): formation enthalpy -217.7 kJ/mol, or -0.5641 eV/atom.", "Measured on Na3As (P63/mmc): formation enthalpy -205 kJ/mol (single crystal, 298.15 K).", "Measured on Na3As (P63/mmc): volume 25.17 Å³/atom (diffraction)."], "notes_on_the_results": {"notes": ["Through its 6 As, Na1 shares faces with 8 Na, edges with 12 Na, and corners with 30 Na (Na–As–Na 125 to 180°). Through its 4 As, Na2 shares faces with 4 Na, edges with 6 Na, and corners with 28 Na (Na–As–Na 109 to 180°).", "The crystal lies 43 meV per atom above another structure of this formula, one from the Materials Project in space group P6_3cm. That structure has a formation energy of −0.552 eV per atom and 24.8 Å³ per atom, and is listed with 24 atoms in its primitive cell. On its own mesh of k-points, that structure's gap is 0.6 eV in r²SCAN (a full calculation, which looks between those k-points, may find it up to 1 eV narrower, or closed). The Materials Project or the COD lists a sample in that space group.", "The relaxed crystal is itself among the listed phases, one from the Materials Project, and the Materials Project or the COD lists a sample in its space group.", "No moments survive from a start with parallel spins.", "The band gap is direct, at Γ.", "At its size, the gap in r²SCAN is typically 20 to 40% too narrow, by our tests, and can be under half the real one."]}, "run_times": {"relaxation_and_ground_state": ["r²SCAN single point, 2 runs (4 atoms): 5 s (5×5×5 k-mesh, spin-polarised) and 5 s (432 k-points) on 4 vCPUs (AMD EPYC).", "r²SCAN relaxation (4 atoms, 6×6×6 k-mesh, 4 steps): 7 s on 4 vCPUs (AMD EPYC).", "r²SCAN single point with band energies, 2 runs (4 atoms, 6×6×6 k-mesh): 4 s (bands at 9 k-points) and 6 s (bands at 68 k-points) on 4 vCPUs (AMD EPYC).", "Together these used 1.8 vCPU-minutes."]}}